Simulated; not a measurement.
{"formula": "Sr2CoRhO5", "space_group": "Cmc2_1", "property": "magnetic ground state among collinear orders", "method": {"name": "r²SCAN+U (U = 2.3 eV on Co)", "program": "dft", "known_error": "On oxides and halides with a U in our tests, it told rightly whether a magnet has a net moment or is an antiferromagnet in 158 of 184, missed measured ordered moments by 0.3 μB on average, and gave an order to 10 of 11 that really have none. Its competing phases and elements may have used any of our builds. Put on one zero, their energies agreed within 0.13 meV per atom in nine of ten, but about one magnetic run in fifty ended in another state."}, "notes": ["The moments are spins alone, and a site's is that within a sphere whose radius is about 0.4 of its atom's shortest bond.", "A label such as O3 counts that element's sites, in the structure's order.", "In our tests on oxides, the gap in r²SCAN with a U missed measured ones by 0.5 eV on average, and was about as often too wide as too narrow."], "caution": "Some of these results are doubtful; see the notes after them.", "values": {"magnetic_order": "antiferromagnetic", "kind_of_order_is_decided_in_this_method": true, "net_moment_μB_per_formula_unit": 0.0, "site_moments_μB": {"Co": [2.69, -2.69], "O3": [0.16, -0.16], "O4": [0.03, -0.03], "O5": [0.31, -0.31]}, "list_of_orders": [{"order": "the ground state's order (spins opposed in all of the Co–Co pairs at 3.32 Å and none at 5.21 Å)", "energy_meV_per_magnetic_atom": -76}, {"order": "spins opposed in all of the Co–Co pairs at 3.32 Å and half at 5.21 Å", "energy_meV_per_magnetic_atom": -73}, {"order": "spins opposed in all of the Co–Co pairs at 3.32 Å and all at 5.21 Å", "energy_meV_per_magnetic_atom": -69}, {"order": "spins opposed in half of the Co–Co pairs at 3.32 Å and none at 5.21 Å", "energy_meV_per_magnetic_atom": -40}, {"order": "parallel spins", "energy_meV_per_magnetic_atom": 0}]}, "structure": {"cell": {"a": 3.314, "b": 13.695, "c": 10.189}, "sites": [["Sr", "4a", 0, 0.1104, 0], ["Sr", "4a", 0, 0.1426, 0.3706], ["Co", "4a", 0, 0.4617, 0.2268], ["Rh", "4a", 0, 0.2086, 0.6589], ["O", "4a", 0, 0.0587, 0.6384], ["O", "4a", 0, 0.2847, 0.0341], ["O", "4a", 0, 0.3158, 0.2834], ["O", "4a", 0, 0.3626, 0.6783], ["O", "4a", 0, 0.5027, 0.3919]], "relaxed_in": "r²SCAN+U (U = 2.3 eV on Co)", "starting_structure": "a calculated one from the Alexandria database"}, "ground_state": {"method": "r²SCAN+U", "program": "dft", "energy_above_hull_meV_per_atom": 59}, "notes_on_the_results": {"notes": ["By their coarse meshes of k-points, the list's energies can be several meV off.", "Spins are opposed in all of the Co–Co pairs at 3.31 Å. The spins form alternating (110) layers, 3.2 Å apart.", "This is the lowest state found from 11 collinear starts. The list's distances and energies, per Co, are from rougher runs with fewer k-points, on the structure relaxed from parallel spins. With the two compared states relaxed and with the full k-points, this state lies 81 meV per Co below parallel spins. The list leaves out further states, from −3.5 up.", "The electrons with a U may settle in several states, and this is the lowest that a search found in this cell."]}}